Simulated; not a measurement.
{"material": "amorphous Ta₀.₉Y₀.₁O₂.₄ on GaN", "family": "amorphous insulators on GaN and silicon carbide", "design": {"channel": "GaN", "host": "Ta", "guest": "Y", "share": 0.1, "nitrogen": 0}, "what": "one periodic stack of amorphous Ta₀.₉Y₀.₁O₂.₄ and GaN(0001), with two interfaces", "formula": "Ga120Ta27Y3H18N120O81", "method": "Quenched from the melt with the learned potential PET-MAD, and partly relaxed in r²SCAN with the channel's inner planes held. The barriers use this stack's line-up, HSE06 edges for the channel, and dielectric-dependent PBE0 edges for the vibrating glass. The channel is two mirrored halves, whose backs are capped with hydrogen and face each other across a gap.", "check_against_measurements": {"summary": "Barriers for holes were compared with 18 photoemission values from three groups, mostly of simple oxides on GaN. A change of insulator within one group's values was 0.63 eV off, against 1.03 eV for predicting no change, but among the metal oxides alone it was hardly better than predicting no change. Barriers for electrons failed the same check (1.6 eV off, no better than no change), and oxynitrides, the interface's own dipole and the other properties are unchecked.", "properties": {"barrier for holes": {"bar": "missed, with an error in a change of 0.63 eV, where 0.5 was allowed and predicting no change gives 1.03", "least_change_taken_as_resolved": "0.65 eV"}}, "failed": {"barrier for electrons": "an error in a change of 1.63 eV, against a bar of 0.50 and 1.60 for predicting no change"}}, "known_limit": "Against 12 measured cases on GaN and SiC, ten of this method's conduction edges were within about 0.8 eV, as often high as low. MgO's was about 3 eV too low, and that of an oxide of Al and Ti 1.5 eV too high. So a change in the barrier for electrons between insulators was no better than predicting none.", "caveats": ["By our own rule, a cell is partly crystallised if its cations' strongest Bragg peak is over half a perfect crystal's. Glassy ones have 0.15 to 0.4 of it, and some lie between.", "The hybrid's gaps of these glasses can miss those of real films by about 2 eV either way. Silica's is 9.9 eV against a measured 8.9 (Afanas'ev and Stesmans, 2000), and MgO's barriers on GaN are 2.3 eV for holes and 0.1 for electrons, against a measured 1.2 and 2.8 (Supardan and colleagues, 2019)."], "against_photoemission": "This very pair wasn't compared. In the check's Ta₂O₅ on GaN, the insulator's conduction edge over the channel's valence edge is 0.78 eV above one group's measured value, and the barrier for holes is 0.44 eV above one group's measured value. This design may miss by another amount.", "quench_ps": 13.8, "partly_crystallised": false, "strongest_bragg_peak_of_the_cations": 0.304, "barriers_ev": {"electrons": 1.294, "holes": 1.12}, "r2scan_gap_at_one_k_point_ev": 2.414, "largest_force_left_ev_angstrom": 0.108, "structure_from_learned_potential": {"lattice_angstrom": [[9.567, 5.524, 0.0], [-9.567, 5.524, 0.0], [0.0, 0.0, 46.222]], "sites_fractional": [["Ga", 0.9957, 0.4989, 0.6061], ["Ga", 0.1661, 0.8321, 0.6074], ["Ga", 0.9943, 0.0003, 0.6058], ["Ga", 0.1648, 0.3317, 0.6051], ["Ga", 0.3266, 0.6613, 0.6079], ["Ga", 0.3283, 0.1633, 0.6101], ["Ga", 0.4963, 0.4999, 0.6065], ["Ga", 0.6646, 0.831, 0.6073], ["Ga", 0.497, 0.0002, 0.6054], ["Ga", 0.6634, 0.3309, 0.6065], ["Ga", 0.8272, 0.6625, 0.6061], ["Ga", 0.8267, 0.1625, 0.6055], ["N", 0.164, 0.6652, 0.5929], ["N", 0.3287, 0.9996, 0.5934], ["N", 0.165, 0.1641, 0.5932], ["N", 0.3314, 0.5007, 0.5922], ["N", 0.4952, 0.8292, 0.5947], ["N", 0.4946, 0.3306, 0.5946], ["N", 0.6629, 0.6656, 0.5924], ["N", 0.8263, 0.9964, 0.5916], ["N", 0.6632, 0.1665, 0.5917], ["N", 0.8293, 0.4975, 0.5923], ["N", 0.9975, 0.8315, 0.5946], ["N", 0.9958, 0.3311, 0.5935], ["Ga", 0.1669, 0.6667, 0.5509], ["Ga", 0.3325, 0.0005, 0.5512], ["Ga", 0.1673, 0.1662, 0.551], ["Ga", 0.3336, 0.5009, 0.5505], ["Ga", 0.4995, 0.8324, 0.5514], ["Ga", 0.4989, 0.3325, 0.5516], ["Ga", 0.6662, 0.6668, 0.5506], ["Ga", 0.8321, 0.9992, 0.5502], ["Ga", 0.6665, 0.167, 0.5502], ["Ga", 0.8327, 0.4994, 0.5505], ["Ga", 1.0, 0.833, 0.5513], ["Ga", 0.9994, 0.3331, 0.5508], ["N", 0.0, 0.5, 0.537], ["N", 0.1667, 0.8333, 0.537], ["N", 0.0, 0.0, 0.537], ["N", 0.1667, 0.3333, 0.537], ["N", 0.3333, 0.6667, 0.537], ["N", 0.3333, 0.1667, 0.537], ["N", 0.5, 0.5, 0.537], ["N", 0.6667, 0.8333, 0.537], ["N", 0.5, 0.0, 0.537], ["N", 0.6667, 0.3333, 0.537], ["N", 0.8333, 0.6667, 0.537], ["N", 0.8333, 0.1667, 0.537], ["Ga", 0.0, 0.5, 0.4946], ["Ga", 0.1667, 0.8333, 0.4946], ["Ga", 0.0, 0.0, 0.4946], ["Ga", 0.1667, 0.3333, 0.4946], ["Ga", 0.3333, 0.6667, 0.4946], ["Ga", 0.3333, 0.1667, 0.4946], ["Ga", 0.5, 0.5, 0.4946], ["Ga", 0.6667, 0.8333, 0.4946], ["Ga", 0.5, 0.0, 0.4946], ["Ga", 0.6667, 0.3333, 0.4946], ["Ga", 0.8333, 0.6667, 0.4946], ["Ga", 0.8333, 0.1667, 0.4946], ["N", 0.1667, 0.6667, 0.4808], ["N", 0.3333, 1.0, 0.4808], ["N", 0.1667, 0.1667, 0.4808], ["N", 0.3333, 0.5, 0.4808], ["N", 0.5, 0.8333, 0.4808], ["N", 0.5, 0.3333, 0.4808], ["N", 0.6667, 0.6667, 0.4808], ["N", 0.8333, 1.0, 0.4808], ["N", 0.6667, 0.1667, 0.4808], ["N", 0.8333, 0.5, 0.4808], ["N", 0.0, 0.8333, 0.4808], ["N", 1.0, 0.3333, 0.4808], ["Ga", 0.1667, 0.6667, 0.4385], ["Ga", 0.3333, 1.0, 0.4385], ["Ga", 0.1667, 0.1667, 0.4385], ["Ga", 0.3333, 0.5, 0.4385], ["Ga", 0.5, 0.8333, 0.4385], ["Ga", 0.5, 0.3333, 0.4385], ["Ga", 0.6667, 0.6667, 0.4385], ["Ga", 0.8333, 1.0, 0.4385], ["Ga", 0.6667, 0.1667, 0.4385], ["Ga", 0.8333, 0.5, 0.4385], ["Ga", 0.0, 0.8333, 0.4385], ["Ga", 1.0, 0.3333, 0.4385], ["N", 0.0, 0.5, 0.4246], ["N", 0.1667, 0.8333, 0.4246], ["N", 0.0, 0.0, 0.4246], ["N", 0.1667, 0.3333, 0.4246], ["N", 0.3333, 0.6667, 0.4246], ["N", 0.3333, 0.1667, 0.4246], ["N", 0.5, 0.5, 0.4246], ["N", 0.6667, 0.8333, 0.4246], ["N", 0.5, 0.0, 0.4246], ["N", 0.6667, 0.3333, 0.4246], ["N", 0.8333, 0.6667, 0.4246], ["N", 0.8333, 0.1667, 0.4246], ["Ga", 0.0, 0.5, 0.3823], ["Ga", 0.1667, 0.8333, 0.3823], ["Ga", 0.0, 0.0, 0.3823], ["Ga", 0.1667, 0.3333, 0.3823], ["Ga", 0.3333, 0.6667, 0.3823], ["Ga", 0.3333, 0.1667, 0.3823], ["Ga", 0.5, 0.5, 0.3823], ["Ga", 0.6667, 0.8333, 0.3823], ["Ga", 0.5, 0.0, 0.3823], ["Ga", 0.6667, 0.3333, 0.3823], ["Ga", 0.8333, 0.6667, 0.3823], ["Ga", 0.8333, 0.1667, 0.3823], ["N", 0.1667, 0.6667, 0.3684], ["N", 0.3333, 1.0, 0.3684], ["N", 0.1667, 0.1667, 0.3684], ["N", 0.3333, 0.5, 0.3684], ["N", 0.5, 0.8333, 0.3684], ["N", 0.5, 0.3333, 0.3684], ["N", 0.6667, 0.6667, 0.3684], ["N", 0.8333, 1.0, 0.3684], ["N", 0.6667, 0.1667, 0.3684], ["N", 0.8333, 0.5, 0.3684], ["N", 0.0, 0.8333, 0.3684], ["N", 1.0, 0.3333, 0.3684], ["H", 0.3333, 1.0, 0.3463], ["H", 0.1667, 0.1667, 0.3463], ["H", 0.3333, 0.5, 0.3463], ["H", 0.5, 0.8333, 0.3463], ["H", 0.6667, 0.6667, 0.3463], ["H", 0.6667, 0.1667, 0.3463], ["H", 0.8333, 0.5, 0.3463], ["H", 0.0, 0.8333, 0.3463], ["H", 1.0, 0.3333, 0.3463], ["Ga", 0.9886, 0.4882, 0.996], ["Ga", 0.1678, 0.8338, 0.0016], ["Ga", 0.0005, 0.0018, 0.0021], ["Ga", 0.1728, 0.3401, 0.9989], ["Ga", 0.3321, 0.666, 0.9988], ["Ga", 0.3326, 0.1691, 0.9966], ["Ga", 0.5043, 0.5046, 0.9984], ["Ga", 0.6684, 0.8327, 0.0017], ["Ga", 0.497, 0.9973, 0.0001], ["Ga", 0.6673, 0.3432, 0.9996], ["Ga", 0.8417, 0.6703, 0.0037], ["Ga", 0.837, 0.1639, 0.0018], ["N", 0.1604, 0.6596, 0.0117], ["N", 0.3345, 0.0044, 0.0131], ["N", 0.1705, 0.1717, 0.013], ["N", 0.3397, 0.5056, 0.0135], ["N", 0.4982, 0.8313, 0.0143], ["N", 0.4965, 0.334, 0.0127], ["N", 0.6702, 0.6666, 0.0143], ["N", 0.8333, 0.9965, 0.0163], ["N", 0.6664, 0.1695, 0.012], ["N", 0.8361, 0.5001, 0.0148], ["N", 0.0062, 0.8374, 0.0161], ["N", 0.0022, 0.3336, 0.0137], ["Ga", 0.1651, 0.6643, 0.055], ["Ga", 0.3337, 0.0016, 0.0558], ["Ga", 0.1682, 0.1682, 0.0555], ["Ga", 0.3345, 0.501, 0.0556], ["Ga", 0.4993, 0.8325, 0.0562], ["Ga", 0.499, 0.3333, 0.0553], ["Ga", 0.6664, 0.6662, 0.0563], ["Ga", 0.8335, 0.9993, 0.0573], ["Ga", 0.6666, 0.1672, 0.0554], ["Ga", 0.8345, 0.4994, 0.0565], ["Ga", 0.0011, 0.8342, 0.0573], ["Ga", 0.0011, 0.3343, 0.0557], ["N", 0.0, 0.5, 0.07], ["N", 0.1667, 0.8333, 0.07], ["N", 0.0, 0.0, 0.07], ["N", 0.1667, 0.3333, 0.07], ["N", 0.3333, 0.6667, 0.07], ["N", 0.3333, 0.1667, 0.07], ["N", 0.5, 0.5, 0.07], ["N", 0.6667, 0.8333, 0.07], ["N", 0.5, 0.0, 0.07], ["N", 0.6667, 0.3333, 0.07], ["N", 0.8333, 0.6667, 0.07], ["N", 0.8333, 0.1667, 0.07], ["Ga", 0.0, 0.5, 0.1124], ["Ga", 0.1667, 0.8333, 0.1124], ["Ga", 0.0, 0.0, 0.1124], ["Ga", 0.1667, 0.3333, 0.1124], ["Ga", 0.3333, 0.6667, 0.1124], ["Ga", 0.3333, 0.1667, 0.1124], ["Ga", 0.5, 0.5, 0.1124], ["Ga", 0.6667, 0.8333, 0.1124], ["Ga", 0.5, 0.0, 0.1124], ["Ga", 0.6667, 0.3333, 0.1124], ["Ga", 0.8333, 0.6667, 0.1124], ["Ga", 0.8333, 0.1667, 0.1124], ["N", 0.1667, 0.6667, 0.1262], ["N", 0.3333, 1.0, 0.1262], ["N", 0.1667, 0.1667, 0.1262], ["N", 0.3333, 0.5, 0.1262], ["N", 0.5, 0.8333, 0.1262], ["N", 0.5, 0.3333, 0.1262], ["N", 0.6667, 0.6667, 0.1262], ["N", 0.8333, 1.0, 0.1262], ["N", 0.6667, 0.1667, 0.1262], ["N", 0.8333, 0.5, 0.1262], ["N", 0.0, 0.8333, 0.1262], ["N", 1.0, 0.3333, 0.1262], ["Ga", 0.1667, 0.6667, 0.1686], ["Ga", 0.3333, 1.0, 0.1686], ["Ga", 0.1667, 0.1667, 0.1686], ["Ga", 0.3333, 0.5, 0.1686], ["Ga", 0.5, 0.8333, 0.1686], ["Ga", 0.5, 0.3333, 0.1686], ["Ga", 0.6667, 0.6667, 0.1686], ["Ga", 0.8333, 1.0, 0.1686], ["Ga", 0.6667, 0.1667, 0.1686], ["Ga", 0.8333, 0.5, 0.1686], ["Ga", 0.0, 0.8333, 0.1686], ["Ga", 1.0, 0.3333, 0.1686], ["N", 0.0, 0.5, 0.1824], ["N", 0.1667, 0.8333, 0.1824], ["N", 0.0, 0.0, 0.1824], ["N", 0.1667, 0.3333, 0.1824], ["N", 0.3333, 0.6667, 0.1824], ["N", 0.3333, 0.1667, 0.1824], ["N", 0.5, 0.5, 0.1824], ["N", 0.6667, 0.8333, 0.1824], ["N", 0.5, 0.0, 0.1824], ["N", 0.6667, 0.3333, 0.1824], ["N", 0.8333, 0.6667, 0.1824], ["N", 0.8333, 0.1667, 0.1824], ["Ga", 0.0, 0.5, 0.2248], ["Ga", 0.1667, 0.8333, 0.2248], ["Ga", 0.0, 0.0, 0.2248], ["Ga", 0.1667, 0.3333, 0.2248], ["Ga", 0.3333, 0.6667, 0.2248], ["Ga", 0.3333, 0.1667, 0.2248], ["Ga", 0.5, 0.5, 0.2248], ["Ga", 0.6667, 0.8333, 0.2248], ["Ga", 0.5, 0.0, 0.2248], ["Ga", 0.6667, 0.3333, 0.2248], ["Ga", 0.8333, 0.6667, 0.2248], ["Ga", 0.8333, 0.1667, 0.2248], ["N", 0.1667, 0.6667, 0.2386], ["N", 0.3333, 1.0, 0.2386], ["N", 0.1667, 0.1667, 0.2386], ["N", 0.3333, 0.5, 0.2386], ["N", 0.5, 0.8333, 0.2386], ["N", 0.5, 0.3333, 0.2386], ["N", 0.6667, 0.6667, 0.2386], ["N", 0.8333, 1.0, 0.2386], ["N", 0.6667, 0.1667, 0.2386], ["N", 0.8333, 0.5, 0.2386], ["N", 0.0, 0.8333, 0.2386], ["N", 1.0, 0.3333, 0.2386], ["H", 0.3333, 1.0, 0.2607], ["H", 0.1667, 0.1667, 0.2607], ["H", 0.3333, 0.5, 0.2607], ["H", 0.5, 0.8333, 0.2607], ["H", 0.6667, 0.6667, 0.2607], ["H", 0.6667, 0.1667, 0.2607], ["H", 0.8333, 0.5, 0.2607], ["H", 0.0, 0.8333, 0.2607], ["H", 1.0, 0.3333, 0.2607], ["Ta", 0.9823, 0.1148, 0.7794], ["O", 0.6806, 0.8209, 0.6482], ["O", 0.0534, 0.5602, 0.8571], ["O", 0.1854, 0.8168, 0.6474], ["O", 0.846, 0.3169, 0.9026], ["Ta", 0.3331, 0.1759, 0.7709], ["Ta", 0.6798, 0.9999, 0.9418], ["O", 0.9267, 0.4227, 0.9579], ["O", 0.9665, 0.2353, 0.8051], ["O", 0.5585, 0.2619, 0.9112], ["O", 0.7753, 0.5266, 0.9128], ["O", 0.1759, 0.1749, 0.7864], ["Y", 0.9958, 0.2879, 0.9352], ["O", 0.3849, 0.4964, 0.8732], ["O", 0.987, 0.6464, 0.69], ["O", 0.6387, 0.1712, 0.7907], ["Y", 0.6712, 0.3671, 0.8149], ["O", 0.1043, 0.1145, 0.857], ["O", 0.7719, 0.7707, 0.8575], ["O", 0.102, 0.0368, 0.6903], ["O", 0.6007, 0.0533, 0.8679], ["O", 0.1967, 0.3553, 0.6437], ["O", 0.3194, 0.327, 0.6899], ["O", 0.1906, 0.3761, 0.9603], ["O", 0.1873, 0.7193, 0.7638], ["Ta", 0.3003, 0.1439, 0.6904], ["O", 0.8301, 0.0296, 0.8533], ["O", 0.2961, 0.7047, 0.9], ["O", 0.0277, 0.9878, 0.9638], ["O", 0.142, 0.4642, 0.6941], ["O", 0.349, 0.215, 0.7325], ["Ta", 0.3128, 0.8169, 0.9354], ["Ta", 0.9765, 0.5902, 0.7662], ["Ta", 0.8316, 0.0112, 0.6701], ["O", 0.8053, 0.0751, 0.9098], ["Ta", 0.21, 0.3141, 0.8689], ["O", 0.2056, 0.9406, 0.7183], ["Ta", 0.5865, 0.6191, 0.8647], ["O", 0.1762, 0.3585, 0.9061], ["O", 0.4719, 0.9414, 0.961], ["Ta", 0.6635, 0.0759, 0.7619], ["O", 0.4928, 0.5275, 0.6462], ["Ta", 0.6457, 0.6565, 0.6733], ["O", 0.9852, 0.9932, 0.7452], ["O", 0.3195, 0.1485, 0.6499], ["Ta", 0.0276, 0.4018, 0.8298], ["O", 0.0355, 0.5151, 0.7988], ["O", 0.873, 0.6977, 0.9642], ["Ta", 0.2999, 0.8639, 0.7403], ["Ta", 0.8231, 0.4956, 0.6716], ["Ta", 0.6279, 0.1426, 0.6724], ["O", 0.3161, 0.6676, 0.9573], ["Ta", 0.0264, 0.8664, 0.9363], ["O", 0.51, 0.0278, 0.6442], ["Ta", 0.1276, 0.7373, 0.8722], ["O", 0.4797, 0.3048, 0.7919], ["O", 0.5919, 0.6194, 0.9063], ["O", 0.0315, 0.2588, 0.7483], ["O", 0.9903, 0.5249, 0.6458], ["Ta", 0.7338, 0.3458, 0.9304], ["O", 0.8178, 0.3321, 0.689], ["Ta", 0.7136, 0.6155, 0.9375], ["O", 0.3307, 0.2486, 0.8879], ["Ta", 0.9423, 0.941, 0.8465], ["O", 0.7922, 0.1305, 0.6447], ["Ta", 0.3031, 0.4708, 0.6732], ["O", 0.1522, 0.0123, 0.9132], ["O", 0.4935, 0.9306, 0.7457], ["O", 0.8514, 0.7969, 0.9188], ["O", 0.6719, 0.1689, 0.9486], ["O", 0.6834, 0.3283, 0.6466], ["O", 0.673, 0.8471, 0.962], ["O", 0.8596, 0.119, 0.9645], ["O", 0.8068, 0.521, 0.7847], ["O", 0.9636, 0.473, 0.7373], ["O", 0.5349, 0.8679, 0.9142], ["O", 0.4808, 0.1382, 0.6941], ["O", 0.101, 0.7476, 0.913], ["O", 0.6785, 0.4255, 0.9627], ["O", 0.4861, 0.6224, 0.6933], ["O", 0.9471, 0.9565, 0.8072], ["O", 0.2758, 0.7589, 0.7039], ["O", 0.2911, 0.6326, 0.6489], ["Ta", 0.3585, 0.1457, 0.9164], ["O", 0.6947, 0.5312, 0.6932], ["O", 0.6095, 0.4889, 0.8449], ["Ta", 0.966, 0.3166, 0.7172], ["O", 0.2026, 0.4119, 0.8332], ["O", 0.3049, 0.8452, 0.8545], ["O", 0.9668, 0.7366, 0.744], ["O", 0.7853, 0.623, 0.645], ["O", 0.6676, 0.0128, 0.6899], ["Ta", 0.9955, 0.8841, 0.7179], ["Ta", 0.4655, 0.8644, 0.8752], ["O", 0.9588, 0.0154, 0.6437], ["O", 0.8213, 0.8324, 0.6942], ["O", 0.5224, 0.7594, 0.855], ["Ta", 0.8048, 0.169, 0.8709], ["O", 0.7757, 0.2051, 0.7352], ["O", 0.0095, 0.2833, 0.8665], ["O", 0.3714, 0.9782, 0.909], ["O", 0.1811, 0.8402, 0.9607], ["O", 0.947, 0.1647, 0.694], ["O", 0.7761, 0.0056, 0.7738], ["Ta", 0.1604, 0.6744, 0.6715], ["O", 0.0363, 0.8249, 0.8567], ["Y", 0.3619, 0.533, 0.9265], ["O", 0.8158, 0.3031, 0.8413], ["O", 0.3187, 0.0003, 0.7711], ["O", 0.5284, 0.5455, 0.9584], ["O", 0.3503, 0.1788, 0.9559]]}, "structure_after_r2scan": {"lattice_angstrom": [[9.567, 5.524, 0.0], [-9.567, 5.524, 0.0], [0.0, 0.0, 46.222]], "sites_fractional": [["Ga", 0.9978, 0.4997, 0.6062], ["Ga", 0.1681, 0.8329, 0.6073], ["Ga", 0.9968, 0.0012, 0.6058], ["Ga", 0.1674, 0.3324, 0.6057], ["Ga", 0.3287, 0.6623, 0.608], ["Ga", 0.3311, 0.1644, 0.6104], ["Ga", 0.4986, 0.5011, 0.6067], ["Ga", 0.6669, 0.832, 0.6072], ["Ga", 0.4991, 0.0013, 0.6055], ["Ga", 0.6656, 0.3316, 0.6065], ["Ga", 0.829, 0.663, 0.6059], ["Ga", 0.8288, 0.1634, 0.6053], ["N", 0.1661, 0.6659, 0.5929], ["N", 0.3308, 0.0006, 0.5935], ["N", 0.1677, 0.1652, 0.5934], ["N", 0.3335, 0.5016, 0.5924], ["N", 0.4973, 0.8302, 0.5947], ["N", 0.4968, 0.3318, 0.5947], ["N", 0.6648, 0.6665, 0.5924], ["N", 0.8284, 0.9972, 0.5916], ["N", 0.6653, 0.1673, 0.5916], ["N", 0.8313, 0.4982, 0.5922], ["N", 0.9993, 0.8322, 0.5945], ["N", 0.9985, 0.332, 0.5936], ["Ga", 0.1671, 0.6668, 0.5509], ["Ga", 0.3327, 0.0007, 0.5513], ["Ga", 0.1677, 0.1666, 0.5512], ["Ga", 0.3338, 0.5009, 0.5507], ["Ga", 0.4997, 0.8325, 0.5515], ["Ga", 0.499, 0.3326, 0.5517], ["Ga", 0.6663, 0.6668, 0.5506], ["Ga", 0.8323, 0.9993, 0.5502], ["Ga", 0.6667, 0.1671, 0.5502], ["Ga", 0.8329, 0.4995, 0.5505], ["Ga", 0.0002, 0.8331, 0.5514], ["Ga", 0.9999, 0.3333, 0.551], ["N", 0.0, 0.5, 0.537], ["N", 0.1667, 0.8333, 0.537], ["N", 0.0, 0.0, 0.537], ["N", 0.1667, 0.3333, 0.537], ["N", 0.3333, 0.6667, 0.537], ["N", 0.3333, 0.1667, 0.537], ["N", 0.5, 0.5, 0.537], ["N", 0.6667, 0.8333, 0.537], ["N", 0.5, 0.0, 0.537], ["N", 0.6667, 0.3333, 0.537], ["N", 0.8333, 0.6667, 0.537], ["N", 0.8333, 0.1667, 0.537], ["Ga", 0.0, 0.5, 0.4946], ["Ga", 0.1667, 0.8333, 0.4946], ["Ga", 0.0, 0.0, 0.4946], ["Ga", 0.1667, 0.3333, 0.4946], ["Ga", 0.3333, 0.6667, 0.4946], ["Ga", 0.3333, 0.1667, 0.4946], ["Ga", 0.5, 0.5, 0.4946], ["Ga", 0.6667, 0.8333, 0.4946], ["Ga", 0.5, 0.0, 0.4946], ["Ga", 0.6667, 0.3333, 0.4946], ["Ga", 0.8333, 0.6667, 0.4946], ["Ga", 0.8333, 0.1667, 0.4946], ["N", 0.1667, 0.6667, 0.4808], ["N", 0.3333, 1.0, 0.4808], ["N", 0.1667, 0.1667, 0.4808], ["N", 0.3333, 0.5, 0.4808], ["N", 0.5, 0.8333, 0.4808], ["N", 0.5, 0.3333, 0.4808], ["N", 0.6667, 0.6667, 0.4808], ["N", 0.8333, 1.0, 0.4808], ["N", 0.6667, 0.1667, 0.4808], ["N", 0.8333, 0.5, 0.4808], ["N", 0.0, 0.8333, 0.4808], ["N", 1.0, 0.3333, 0.4808], ["Ga", 0.1667, 0.6667, 0.4385], ["Ga", 0.3333, 1.0, 0.4385], ["Ga", 0.1667, 0.1667, 0.4385], ["Ga", 0.3333, 0.5, 0.4385], ["Ga", 0.5, 0.8333, 0.4385], ["Ga", 0.5, 0.3333, 0.4385], ["Ga", 0.6667, 0.6667, 0.4385], ["Ga", 0.8333, 1.0, 0.4385], ["Ga", 0.6667, 0.1667, 0.4385], ["Ga", 0.8333, 0.5, 0.4385], ["Ga", 0.0, 0.8333, 0.4385], ["Ga", 1.0, 0.3333, 0.4385], ["N", 0.0, 0.5, 0.4246], ["N", 0.1667, 0.8333, 0.4246], ["N", 0.0, 0.0, 0.4246], ["N", 0.1667, 0.3333, 0.4246], ["N", 0.3333, 0.6667, 0.4246], ["N", 0.3333, 0.1667, 0.4246], ["N", 0.5, 0.5, 0.4246], ["N", 0.6667, 0.8333, 0.4246], ["N", 0.5, 0.0, 0.4246], ["N", 0.6667, 0.3333, 0.4246], ["N", 0.8333, 0.6667, 0.4246], ["N", 0.8333, 0.1667, 0.4246], ["Ga", 0.0, 0.5, 0.3823], ["Ga", 0.1667, 0.8333, 0.3823], ["Ga", 0.0, 0.0, 0.3823], ["Ga", 0.1667, 0.3333, 0.3823], ["Ga", 0.3333, 0.6667, 0.3823], ["Ga", 0.3333, 0.1667, 0.3823], ["Ga", 0.5, 0.5, 0.3823], ["Ga", 0.6667, 0.8333, 0.3823], ["Ga", 0.5, 0.0, 0.3823], ["Ga", 0.6667, 0.3333, 0.3823], ["Ga", 0.8333, 0.6667, 0.3823], ["Ga", 0.8333, 0.1667, 0.3823], ["N", 0.1667, 0.6667, 0.3684], ["N", 0.3333, 1.0, 0.3684], ["N", 0.1667, 0.1667, 0.3684], ["N", 0.3333, 0.5, 0.3684], ["N", 0.5, 0.8333, 0.3684], ["N", 0.5, 0.3333, 0.3684], ["N", 0.6667, 0.6667, 0.3684], ["N", 0.8333, 1.0, 0.3684], ["N", 0.6667, 0.1667, 0.3684], ["N", 0.8333, 0.5, 0.3684], ["N", 0.0, 0.8333, 0.3684], ["N", 1.0, 0.3333, 0.3684], ["H", 0.3333, 1.0, 0.3463], ["H", 0.1667, 0.1667, 0.3463], ["H", 0.3333, 0.5, 0.3463], ["H", 0.5, 0.8333, 0.3463], ["H", 0.6667, 0.6667, 0.3463], ["H", 0.6667, 0.1667, 0.3463], ["H", 0.8333, 0.5, 0.3463], ["H", 0.0, 0.8333, 0.3463], ["H", 1.0, 0.3333, 0.3463], ["Ga", 0.9902, 0.4899, 0.996], ["Ga", 0.1682, 0.8341, 0.0016], ["Ga", 0.0013, 0.0016, 0.0026], ["Ga", 0.1707, 0.3368, 0.9987], ["Ga", 0.3319, 0.6673, 0.9979], ["Ga", 0.3338, 0.1686, 0.9998], ["Ga", 0.5065, 0.5056, 0.9999], ["Ga", 0.6687, 0.8338, 0.0011], ["Ga", 0.4971, 0.997, 0.0003], ["Ga", 0.6686, 0.3428, 0.9992], ["Ga", 0.8419, 0.6705, 0.0035], ["Ga", 0.8374, 0.165, 0.0012], ["N", 0.1618, 0.6608, 0.0119], ["N", 0.3351, 0.0029, 0.014], ["N", 0.1702, 0.1712, 0.0138], ["N", 0.3382, 0.5049, 0.0128], ["N", 0.4984, 0.8306, 0.0141], ["N", 0.4996, 0.3356, 0.0136], ["N", 0.6721, 0.6692, 0.0145], ["N", 0.8338, 0.9978, 0.0158], ["N", 0.6666, 0.1695, 0.0118], ["N", 0.836, 0.5004, 0.0146], ["N", 0.0063, 0.8368, 0.0161], ["N", 0.0028, 0.3336, 0.0136], ["Ga", 0.1653, 0.6644, 0.055], ["Ga", 0.3337, 0.0008, 0.0563], ["Ga", 0.1677, 0.1683, 0.056], ["Ga", 0.3339, 0.501, 0.0554], ["Ga", 0.4992, 0.8321, 0.0561], ["Ga", 0.4999, 0.3338, 0.0559], ["Ga", 0.667, 0.6671, 0.0565], ["Ga", 0.8332, 0.9995, 0.0571], ["Ga", 0.6666, 0.1673, 0.0553], ["Ga", 0.8346, 0.4995, 0.0563], ["Ga", 0.0011, 0.834, 0.0574], ["Ga", 0.001, 0.3342, 0.0556], ["N", 0.0, 0.5, 0.07], ["N", 0.1667, 0.8333, 0.07], ["N", 0.0, 0.0, 0.07], ["N", 0.1667, 0.3333, 0.07], ["N", 0.3333, 0.6667, 0.07], ["N", 0.3333, 0.1667, 0.07], ["N", 0.5, 0.5, 0.07], ["N", 0.6667, 0.8333, 0.07], ["N", 0.5, 0.0, 0.07], ["N", 0.6667, 0.3333, 0.07], ["N", 0.8333, 0.6667, 0.07], ["N", 0.8333, 0.1667, 0.07], ["Ga", 0.0, 0.5, 0.1124], ["Ga", 0.1667, 0.8333, 0.1124], ["Ga", 0.0, 0.0, 0.1124], ["Ga", 0.1667, 0.3333, 0.1124], ["Ga", 0.3333, 0.6667, 0.1124], ["Ga", 0.3333, 0.1667, 0.1124], ["Ga", 0.5, 0.5, 0.1124], ["Ga", 0.6667, 0.8333, 0.1124], ["Ga", 0.5, 0.0, 0.1124], ["Ga", 0.6667, 0.3333, 0.1124], ["Ga", 0.8333, 0.6667, 0.1124], ["Ga", 0.8333, 0.1667, 0.1124], ["N", 0.1667, 0.6667, 0.1262], ["N", 0.3333, 1.0, 0.1262], ["N", 0.1667, 0.1667, 0.1262], ["N", 0.3333, 0.5, 0.1262], ["N", 0.5, 0.8333, 0.1262], ["N", 0.5, 0.3333, 0.1262], ["N", 0.6667, 0.6667, 0.1262], ["N", 0.8333, 1.0, 0.1262], ["N", 0.6667, 0.1667, 0.1262], ["N", 0.8333, 0.5, 0.1262], ["N", 0.0, 0.8333, 0.1262], ["N", 1.0, 0.3333, 0.1262], ["Ga", 0.1667, 0.6667, 0.1686], ["Ga", 0.3333, 1.0, 0.1686], ["Ga", 0.1667, 0.1667, 0.1686], ["Ga", 0.3333, 0.5, 0.1686], ["Ga", 0.5, 0.8333, 0.1686], ["Ga", 0.5, 0.3333, 0.1686], ["Ga", 0.6667, 0.6667, 0.1686], ["Ga", 0.8333, 1.0, 0.1686], ["Ga", 0.6667, 0.1667, 0.1686], ["Ga", 0.8333, 0.5, 0.1686], ["Ga", 0.0, 0.8333, 0.1686], ["Ga", 1.0, 0.3333, 0.1686], ["N", 0.0, 0.5, 0.1824], ["N", 0.1667, 0.8333, 0.1824], ["N", 0.0, 0.0, 0.1824], ["N", 0.1667, 0.3333, 0.1824], ["N", 0.3333, 0.6667, 0.1824], ["N", 0.3333, 0.1667, 0.1824], ["N", 0.5, 0.5, 0.1824], ["N", 0.6667, 0.8333, 0.1824], ["N", 0.5, 0.0, 0.1824], ["N", 0.6667, 0.3333, 0.1824], ["N", 0.8333, 0.6667, 0.1824], ["N", 0.8333, 0.1667, 0.1824], ["Ga", 0.0, 0.5, 0.2248], ["Ga", 0.1667, 0.8333, 0.2248], ["Ga", 0.0, 0.0, 0.2248], ["Ga", 0.1667, 0.3333, 0.2248], ["Ga", 0.3333, 0.6667, 0.2248], ["Ga", 0.3333, 0.1667, 0.2248], ["Ga", 0.5, 0.5, 0.2248], ["Ga", 0.6667, 0.8333, 0.2248], ["Ga", 0.5, 0.0, 0.2248], ["Ga", 0.6667, 0.3333, 0.2248], ["Ga", 0.8333, 0.6667, 0.2248], ["Ga", 0.8333, 0.1667, 0.2248], ["N", 0.1667, 0.6667, 0.2386], ["N", 0.3333, 1.0, 0.2386], ["N", 0.1667, 0.1667, 0.2386], ["N", 0.3333, 0.5, 0.2386], ["N", 0.5, 0.8333, 0.2386], ["N", 0.5, 0.3333, 0.2386], ["N", 0.6667, 0.6667, 0.2386], ["N", 0.8333, 1.0, 0.2386], ["N", 0.6667, 0.1667, 0.2386], ["N", 0.8333, 0.5, 0.2386], ["N", 0.0, 0.8333, 0.2386], ["N", 1.0, 0.3333, 0.2386], ["H", 0.3333, 1.0, 0.2607], ["H", 0.1667, 0.1667, 0.2607], ["H", 0.3333, 0.5, 0.2607], ["H", 0.5, 0.8333, 0.2607], ["H", 0.6667, 0.6667, 0.2607], ["H", 0.6667, 0.1667, 0.2607], ["H", 0.8333, 0.5, 0.2607], ["H", 0.0, 0.8333, 0.2607], ["H", 1.0, 0.3333, 0.2607], ["Ta", 0.988, 0.1254, 0.7804], ["O", 0.6861, 0.8245, 0.6478], ["O", 0.0438, 0.5736, 0.8566], ["O", 0.1875, 0.8192, 0.6472], ["O", 0.8293, 0.3151, 0.9013], ["Ta", 0.3411, 0.1848, 0.7711], ["Ta", 0.6762, 0.0011, 0.9409], ["O", 0.9342, 0.4284, 0.9583], ["O", 0.9772, 0.2503, 0.8054], ["O", 0.5372, 0.2653, 0.9085], ["O", 0.7703, 0.5289, 0.9126], ["O", 0.1833, 0.1872, 0.7847], ["Y", 0.9913, 0.3013, 0.9336], ["O", 0.4009, 0.4737, 0.8638], ["O", 0.9894, 0.6475, 0.6894], ["O", 0.6448, 0.1809, 0.7885], ["Y", 0.6841, 0.3818, 0.812], ["O", 0.1141, 0.1386, 0.8602], ["O", 0.7812, 0.7833, 0.8578], ["O", 0.1097, 0.0494, 0.6902], ["O", 0.5956, 0.0523, 0.866], ["O", 0.2011, 0.3578, 0.6441], ["O", 0.3269, 0.3348, 0.6904], ["O", 0.1849, 0.3596, 0.9593], ["O", 0.1879, 0.7224, 0.7643], ["Ta", 0.3096, 0.1519, 0.691], ["O", 0.8339, 0.0382, 0.8531], ["O", 0.2903, 0.7228, 0.8972], ["O", 0.0243, 0.9853, 0.9643], ["O", 0.1468, 0.4689, 0.694], ["O", 0.3659, 0.2273, 0.7327], ["Ta", 0.3131, 0.8242, 0.9347], ["Ta", 0.9743, 0.5978, 0.7643], ["Ta", 0.8373, 0.0159, 0.6699], ["O", 0.7983, 0.0757, 0.9086], ["Ta", 0.2059, 0.3371, 0.8699], ["O", 0.2153, 0.9555, 0.7181], ["Ta", 0.5965, 0.6191, 0.8638], ["O", 0.1746, 0.4231, 0.9025], ["O", 0.471, 0.9411, 0.9613], ["Ta", 0.6659, 0.0779, 0.7611], ["O", 0.4972, 0.5314, 0.6464], ["Ta", 0.6501, 0.6611, 0.6734], ["O", 0.9898, 0.0035, 0.7457], ["O", 0.3266, 0.1549, 0.6504], ["Ta", 0.0178, 0.413, 0.8304], ["O", 0.0142, 0.5181, 0.7988], ["O", 0.8706, 0.6959, 0.9638], ["Ta", 0.2998, 0.8689, 0.741], ["Ta", 0.8254, 0.4983, 0.6714], ["Ta", 0.6335, 0.1456, 0.6722], ["O", 0.3125, 0.6665, 0.9563], ["Ta", 0.0229, 0.8654, 0.9365], ["O", 0.5134, 0.0321, 0.6441], ["Ta", 0.1353, 0.7489, 0.8725], ["O", 0.4821, 0.3095, 0.7937], ["O", 0.5817, 0.6118, 0.9057], ["O", 0.0346, 0.2667, 0.7483], ["O", 0.9929, 0.5262, 0.6456], ["Ta", 0.708, 0.3382, 0.9276], ["O", 0.8199, 0.3342, 0.6886], ["Ta", 0.7119, 0.6213, 0.9369], ["O", 0.3074, 0.2929, 0.9045], ["Ta", 0.9515, 0.9555, 0.8484], ["O", 0.7969, 0.1345, 0.6445], ["Ta", 0.3081, 0.476, 0.6734], ["O", 0.1424, 0.0187, 0.9136], ["O", 0.4923, 0.9309, 0.7461], ["O", 0.8465, 0.8009, 0.9191], ["O", 0.6623, 0.1681, 0.9463], ["O", 0.6868, 0.3304, 0.6463], ["O", 0.6707, 0.8482, 0.9613], ["O", 0.8533, 0.1245, 0.9632], ["O", 0.7997, 0.5356, 0.7795], ["O", 0.9629, 0.4778, 0.7361], ["O", 0.5247, 0.8731, 0.9135], ["O", 0.4886, 0.143, 0.6941], ["O", 0.0963, 0.7519, 0.9136], ["O", 0.6726, 0.4168, 0.962], ["O", 0.4909, 0.6285, 0.6931], ["O", 0.9625, 0.9742, 0.8092], ["O", 0.2735, 0.764, 0.7042], ["O", 0.2953, 0.6361, 0.6488], ["Ta", 0.3402, 0.1549, 0.9203], ["O", 0.6986, 0.5361, 0.6932], ["O", 0.6468, 0.5059, 0.845], ["Ta", 0.9702, 0.3217, 0.717], ["O", 0.1982, 0.4406, 0.8356], ["O", 0.3088, 0.8503, 0.8519], ["O", 0.9792, 0.7511, 0.7423], ["O", 0.7885, 0.6256, 0.6449], ["O", 0.6713, 0.0132, 0.6893], ["Ta", 0.0032, 0.8998, 0.7176], ["Ta", 0.464, 0.8618, 0.873], ["O", 0.9648, 0.0188, 0.6435], ["O", 0.8261, 0.8407, 0.694], ["O", 0.5229, 0.7533, 0.855], ["Ta", 0.7973, 0.171, 0.8701], ["O", 0.7785, 0.2034, 0.7339], ["O", 0.0008, 0.291, 0.8663], ["O", 0.3594, 0.9883, 0.9115], ["O", 0.1805, 0.8443, 0.961], ["O", 0.9517, 0.1705, 0.6936], ["O", 0.7829, 0.0153, 0.7748], ["Ta", 0.1635, 0.6776, 0.6714], ["O", 0.0526, 0.8504, 0.8589], ["Y", 0.3556, 0.5115, 0.9307], ["O", 0.8087, 0.3058, 0.8403], ["O", 0.3187, 0.0058, 0.7714], ["O", 0.5343, 0.5487, 0.9601], ["O", 0.3502, 0.177, 0.9595]]}, "definitions": "The barrier for holes is the channel's valence edge less the insulator's, and that for electrons is the insulator's conduction edge less the channel's. By our own rule, the glass's valence edge passes over one filled level for every 20 anions, which in oxides usually puts it 0.2 to 0.7 eV under the highest, and with nitrogen can put it further. Its conduction edge passes over up to as many empty levels that are spread over fewer than ten atoms.", "run_times": ["r²SCAN and HSE06 on the channel's crystal (4 atoms): 11 s on 16 vCPUs (Intel Xeon).", "melt, quench and vibrations of the glass with PET-MAD, 6 runs (102 atoms): 2,096 to 2,597 s each on 4 vCPUs (AMD EPYC).", "r²SCAN relaxation of the glass in the DFT code, 6 runs (102 atoms): 348 to 755 s each on 16 vCPUs (AMD EPYC).", "levels of the glass in the DFT code, once with HSE06 and twice with dielectric-dependent PBE0, 6 runs (102 atoms): 241 to 563 s each on 16 vCPUs (AMD EPYC).", "melt and quench of the insulator on the channel with PET-MAD, 10 runs (279 atoms): 862 to 1,894 s each on 16 vCPUs (AMD EPYC, Intel Xeon).", "r²SCAN relaxation of the stack in the DFT code, 10 runs (369 atoms): 432 to 1,360 s each on 16 vCPUs (AMD EPYC, Intel Xeon)."]}